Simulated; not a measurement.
{"formula": "LaNi5In", "space_group": "P6_3/mmc", "property": "relaxed structure and formation energy", "method": {"name": "r²SCAN", "program": "dft", "known_error": "On magnetic metals in our tests, it missed measured formation enthalpies by 0.08 eV per atom and volumes by 2% on average. Its competing phases and elements may have used any of our builds. Put on one zero, their energies agreed within 0.13 meV per atom in nine of ten, but about one magnetic run in fifty ended in another state."}, "notes": ["A learned potential took the relaxation's first steps, and DFT finished it. No distortion of lower symmetry was looked for, except any that an order of spins or orbitals brings, so the crystal may be unstable against one.", "The hull is built from a list of measured and predicted phases of these elements, in the same method. Most of those were relaxed by a learned potential and then loosely by DFT, which in a few left the potential's cell as it was.", "In our tests the cohesive energies of 22 transition metals missed by 0.4 eV per atom on average, and a compound carries its elements' errors in proportion.", "The states at the Fermi level are averaged over about 0.1 eV.", "A label such as La1 counts that element's sites, in the structure's order.", "The formation energy is relative to double hcp La, ferromagnetic fcc Ni and tetragonal In.", "Our list of phases has no other structure of this formula, so none was compared.", "The relaxed crystal is itself among the listed phases, one from the Materials Project.", "r²SCAN can give a metal moments that are too large, or that the real one lacks, and can choose the wrong order."], "caution": "Some of these results are doubtful; see the notes after them.", "structure": {"cell": {"a": 4.916, "c": 19.832}, "sites": [["La", "2a", 0, 0, 0], ["La", "2c", "1/3", "2/3", 0.25], ["Ni", "2b", 0, 0, 0.25], ["Ni", "2d", "1/3", "2/3", 0.75], ["Ni", "4f", "1/3", "2/3", 0.5492], ["Ni", "12k", 0.166, 0.332, 0.6485], ["In", "4f", "1/3", "2/3", 0.0852]], "relaxed_in": "r²SCAN", "before_relaxation": {"source": "a calculated one from the Materials Project", "space_group": "P6_3/mmc", "cell": {"a": 4.952, "c": 19.886}, "sites": [["La", "2a", 0, 0, 0], ["La", "2c", "1/3", "2/3", 0.25], ["Ni", "2b", 0, 0, 0.25], ["Ni", "2d", "1/3", "2/3", 0.75], ["Ni", "4f", "1/3", "2/3", 0.5475], ["Ni", "12k", 0.1656, 0.3312, 0.6478], ["In", "4f", "1/3", "2/3", 0.085]]}}, "values": {"formation_energy_eV_per_atom": -0.263, "energy_above_hull_meV_per_atom": 0, "cohesive_energy_eV_per_atom": 4.49, "band_gap_eV": 0.0, "states_at_fermi_level_per_eV_per_atom": 0.8, "unenhanced_sommerfeld_coefficient_mJ_per_K2_per_mol_of_atoms": 1.9, "density_g_per_cm3": 8.75, "volume_Å3_per_atom": 14.83, "magnetic_order": "ferromagnetic", "kind_of_order_is_decided_in_this_method": false, "net_moment_μB_per_formula_unit": 1.42, "dimensions_of_bonding": 3, "is_polar": false, "nearest_neighbours_Å": {"Ni–Ni": 2.43, "Ni–In": 2.67, "La–Ni": 2.84}, "neighbours": {"La1": "12 Ni (6 at 3.00 and 6 at 3.27 Å) and 6 In at 3.30 Å", "La2": "18 Ni (6 at 2.84 and 12 at 3.18 Å) and 2 In at 3.27 Å", "Ni1 and Ni2": "9 Ni (6 at 2.46 to 2.47 and 3 at 2.84 Å) and 3 La at 2.84 Å", "Ni3": "3 Ni at 2.43 Å, 4 In (1 at 2.67 and 3 at 2.93 Å) and 3 La at 3.00 Å", "Ni4": "7 Ni at 2.43 to 2.47 Å, 2 In at 2.76 Å and 3 La (2 at 3.18 and 1 at 3.27 Å) [icosahedron]", "In": "10 Ni (1 at 2.67, 6 at 2.76 and 3 at 2.93 Å) and 4 La (1 at 3.27 and 3 at 3.30 Å)"}, "lowest_mixture_of_other_formulas": [{"formula": "LaNi5", "space_group": "P6/mmm", "share_of_atoms": 0.429, "formation_energy_eV_per_atom": -0.235, "structure_is_from": "the Materials Project"}, {"formula": "LaNi9In2", "space_group": "P4/mbm", "share_of_atoms": 0.367, "formation_energy_eV_per_atom": -0.195, "structure_is_from": "the Materials Project"}, {"formula": "LaNi2In2", "space_group": "C2/m", "share_of_atoms": 0.204, "formation_energy_eV_per_atom": -0.449, "structure_is_from": "Alexandria"}], "energy_above_that_mixture_meV_per_atom": 0}, "notes_on_the_results": {"notes": ["The magnetic order is undecided, since the lowest states are too close to rank with confidence."]}, "run_times": {"relaxation_and_ground_state": ["The learned potential PET-OMat, first guess at the structure, which DFT may not use (28 atoms): 24 s on 4 vCPUs (AMD EPYC).", "r²SCAN single point (28 atoms, 50 k-points, spin-polarised): 99 s on 4 vCPUs (Intel Xeon Platinum 8488C).", "r²SCAN single point (28 atoms, 300 k-points, spin-polarised): 42 s on 16 vCPUs (Intel Xeon).", "r²SCAN single point (28 atoms, 400 k-points, spin-polarised): 4 s on one H100 GPU.", "r²SCAN relaxation (28 atoms, 128 k-points, spin-polarised, 5 steps): 52 s on 16 vCPUs (Intel Xeon).", "r²SCAN single point (28 atoms, 98 k-points, light settings): 26 s on 4 vCPUs (Intel Xeon).", "r²SCAN single point, 76 runs (spin-polarised): from 17 s to 3.7 min (both of those: 28 atoms, 98 k-points, light settings) on 16 vCPUs, summing to 99 min.", "r²SCAN single point, with its SCF unconverged, 2 runs (28 atoms, 98 k-points, spin-polarised, light settings): 27 to 28 min each on 16 vCPUs (Intel Xeon).", "r²SCAN single point, 3 runs (28 atoms, 98 k-points, spin-polarised, light settings): 7.8 to 18 min each on 32 vCPUs (Intel Xeon), summing to 39 min.", "r²SCAN single point, 9 runs (28 atoms, 98 k-points, spin-polarised, light settings): 2.4 to 12 min each on 16 vCPUs (Intel Xeon), summing to 52 min.", "r²SCAN single point with band energies (28 atoms, 400 k-points, bands at 78 k-points, spin-polarised): 5 s on one H100 GPU.", "Together these used 76 vCPU-hours and 9 s of an H100."]}}